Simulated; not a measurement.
{"formula": "V3Rh2Ir3", "space_group": "Immm", "property": "magnetic moments under pressure", "method": {"name": "r²SCAN, from cells of slightly less and more volume with the shape and atoms relaxed, at 0 K", "program": "dft", "known_error": "In our tests of r²SCAN on three strongly magnetic metals, the net moment's fall with pressure was within 12% of the measured one in two of them, but three times too small in YFe₂, and in 29 crystals whose d ln m/d ln V was 1 or more, another meta-GGA found no magnetic order in half, and typically differed by a factor of two in the rest."}, "notes": ["The values leave out spin–orbit coupling.", "The remaining notes are on the crystal's structure and ground state.", "r²SCAN can give a metal moments that are too large, or that the real one lacks, and can choose the wrong order."], "caution": "The crystal's structure or ground state is in some doubt; see the notes after the results.", "values": {"log_moment_slope_with_log_volume": 6.35, "hydrostatic_bulk_modulus_GPa": 283}, "structure": {"cell": {"a": 3.669, "b": 3.853, "c": 15.486}, "sites": [["V", "2a", 0, 0, 0], ["V", "4j", 0.5, 0, 0.3706], ["Rh", "4i", 0, 0, 0.2527], ["Ir", "2c", 0.5, 0.5, 0], ["Ir", "4j", 0.5, 0, 0.1238]], "relaxed_in": "r²SCAN", "starting_structure": "a calculated one from the Alexandria database"}, "ground_state": {"method": "r²SCAN", "program": "dft", "energy_above_hull_meV_per_atom": 58, "magnetic_order": "ferromagnetic", "kind_of_order_is_decided_in_this_method": false}, "notes_on_the_results": {"notes": ["With 2% less and more volume (steps of 0.02 in ln V), and the shape and atoms relaxed, in the same magnetic order, the pressure changes by +5.95 and −5.36 GPa, which is a bulk modulus of 283 GPa. Each 1% of volume changes a by 0.24%, b by 0.42% and c by 0.34%.", "The integral of the spin density's size, which is 0.25 μB per atom, changes by −11.26% when squeezed and by +14.13% when stretched, so d ln m/d ln V is 6.35. The net moment changes by −0.119 and +0.141 μB per formula unit.", "The remaining notes are on the crystal's structure and ground state.", "The magnetic order is undecided, since the lowest states are too close to rank with confidence."]}, "run_times": {"this_property": ["r²SCAN relaxation in a fixed cell, 6 runs (8 atoms, 800 k-points, spin-polarised): from 13 s (1 step) to 37 s (4 steps) on 16 vCPUs (AMD EPYC), summing to 2.7 min."]}}